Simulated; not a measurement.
{"reaction": "ZnH(NEt2) → ZnH(NHEt) + C2H4", "what": "Loss of an alkene from NEt2 in (diethylamido)hydridozinc, in the gas", "ligands": {"NEt2": "diethylamido", "NHEt": "ethylamido"}, "about": "Each species is calculated as one uncharged molecule in vacuum, in its lowest form found, whatever its form in a real solid, liquid or vapour. Molecules are chosen to fill series, and some have never been made.", "series": ["Loss of an alkene from NEt2 in MH(NEt2), in the gas", "Loss of an alkene from X in ZnHX, in the gas", "Loss of an alkene from NEt2 in Zn(NEt2)Z, in the gas"], "method": {"program": "The DFT code, in Gaussian basis sets, with all electrons and scalar relativity (X2C).", "structures": "Shapes, conformers and spins were searched with the learned potential OrbMol-v2. The lowest few of each spin were then relaxed in PBE0-D3(BJ), which also gave the harmonic vibrations. That used x2c-TZVPPall on C and H, and the energies' basis on other atoms.", "energies": "Single points on those structures, each with a search for lower electronic states, in x2c-TZVPPall (quadruple zeta from K on) with added diffuse functions, and with no counterpoise correction. Open shells are unrestricted, and so is a singlet where that lowers it. Each species has the spin that is lowest in ωB97M-V, which is the main method. ωB97M(2) is a double hybrid.", "CCSD(T)": "On restricted Hartree–Fock orbitals, in x2c-TZVPPall, plus MP2's change on going to x2c-QZVPPall with added diffuse functions. Hf to Hg instead have cc-pwCVTZ-PP and cc-pwCVQZ-PP, with core potentials. The valence is correlated, with any shells just under it, and the rest is frozen. It isn't extrapolated to a complete basis.", "thermal_terms": "An ideal gas at 1 bar, of rigid rotors with PBE0-D3(BJ)'s unscaled harmonic vibrations. The entropy of modes under about 100 cm⁻¹ is damped by Grimme's formula. Only one conformer counts, so entropies and free energies of floppy molecules are rough. All the methods share these terms, and the spin–orbit shift.", "charges_and_bond_orders": "Intrinsic charges and spin populations come from the DFT code's own form of intrinsic atomic orbitals, and bond orders are Wiberg–Mayer indices in similar orbitals.", "spin_orbit_coupling": "Only degenerate radicals' first-order lowering is counted, from their PBE0 orbitals, or for a free atom from the DFT code's built-in PBE atom."}, "check_against_measurements": "This kind of step is unchecked, as the check had no such case. On 16 measured enthalpies of reductive elimination (of H2, CH4, SiH4 or a halogen, mostly from groups 13 and 14), ωB97M-V is off by a mean of 11 kJ/mol (3.7%), and passes the marks that were set beforehand.", "check_of_the_search": "Of 139 random reactions that were searched again, with 2.5 times the effort and other random starts, 0 of 263 species and 2 of 32 saddles came out over 4 kJ/mol lower. The largest fall in a barrier was 41 kJ/mol (13%). The reaction enthalpies moved by a mean of 0.1 kJ/mol (0.04%). That leaves out 1 whose repeat hadn't ended.", "products_less_reactants": {"enthalpy_at_298_K_kJ_per_mol": {"ωB97M-V": 81.0, "PBE0-D3(BJ)": 95.6, "r²SCAN-D4": 89.3, "ωB97M(2)": 85.1, "CCSD(T)": 82.5}, "agreement": "The 5 values agree on its sign. They span 15 kJ/mol, or 18% of ωB97M-V's.", "its_parts_kJ_per_mol": {"ωB97M-V electronic energy": 90.6, "spin–orbit shift": 0.0, "PBE0-D3(BJ) zero-point energy": -13.3, "heating to 298 K": 3.6}, "PBE0-D3(BJ)_entropy_at_298_K_J_per_mol_K": 170, "ωB97M-V_Gibbs_energy_at_1_bar_kJ_per_mol": {"298 K": 30, "500 K": -5, "700 K": -40}, "D3(BJ)_dispersion's_part_of_PBE0's_value_kJ_per_mol": 10.6}, "barrier": {"path": "One step, in the reactant's spin, in which a hydrogen moves from the alkyl group's second carbon to the ligand's donor atom, whose bond to that group breaks. No other mechanism was searched, and one may be faster.", "search": "It's the lowest found in 40 tries with the learned potential OrbMol-v2, refined in PBE0-D3(BJ). Only the potential's own saddle, which lies close by, was followed downhill to both sides.", "check_against_measurements": "This kind of step is unchecked, as the check had no such case. A check on 9 measured activation energies (of β-hydride elimination from alkyls of B, Al and Ga, and of the decay of SiH4, Si2H6 and GeH4) missed its marks, as only 5 gave a saddle in PBE0. With ωB97M-V added for such saddles, 9 of the same cases give one, and ωB97M-V is off by a mean of 10 kJ/mol (6.3%), and most on Si2H6, whose saddle lies under its products. Its changes between like molecules are 83% off, and too few are clear for a verdict.", "from_the_separate_reactants_to_the_saddle_without_tunnelling": {"enthalpy_at_298_K_kJ_per_mol": {"ωB97M-V": 272.1, "PBE0-D3(BJ)": 262.9, "r²SCAN-D4": 261.2, "ωB97M(2)": 274.2, "CCSD(T)": 269.8}, "agreement": "The 5 values agree on its sign. They span 13 kJ/mol, or 5% of ωB97M-V's.", "its_parts_kJ_per_mol": {"ωB97M-V electronic energy": 287.8, "spin–orbit shift": 0.0, "PBE0-D3(BJ) zero-point energy": -15.3, "heating to 298 K": -0.4}, "PBE0-D3(BJ)_entropy_at_298_K_J_per_mol_K": 8, "ωB97M-V_Gibbs_energy_at_1_bar_kJ_per_mol": {"298 K": 270, "500 K": 268, "700 K": 266}, "D3(BJ)_dispersion's_part_of_PBE0's_value_kJ_per_mol": -1.3}, "saddle_in_PBE0-D3(BJ)": {"imaginary_wavenumber_cm⁻¹": 977, "breaking": [{"bond": "C–H", "length_Å": 1.715, "order": 0.29}, {"bond": "N–C", "length_Å": 1.547, "order": 0.88}], "forming": [{"bond": "N–H", "length_Å": 1.145, "order": 0.57}], "moving_hydrogen's_intrinsic_charge_e": 0.27, "centre's_intrinsic_charge_e": 1.12, "atoms_Å": "Zn 0.000 0.000 0.000; H -0.930 -0.175 1.177; C 2.711 1.722 -0.413; C 1.978 1.283 -1.661; N 1.211 0.045 -1.442; C 0.680 -0.536 -2.773; C 1.748 -1.523 -3.096; H 2.020 1.983 0.396; H 3.373 0.932 -0.053; H 3.320 2.605 -0.616; H 2.696 1.065 -2.462; H 1.312 2.070 -2.021; H -0.312 -0.961 -2.577; H 0.550 0.296 -3.470; H 2.324 -1.314 -3.995; H 1.433 -2.564 -3.064; H 1.978 -0.798 -1.559"}}, "rates": {"method": "Transition-state theory for this one path, with no tunnelling or recrossing. It's capped where the step or its reverse would outrun the collisions of hard spheres 5 Å across. It's the forward rate alone, in the high-pressure limit, so a small molecule at a reactor's pressure can be far slower, and a surface far faster. The rates aren't checked against measurements, and an error of 10 kJ/mol changes one 8-fold at 300 °C. The methods share their entropies, whose error can be tenfold too, and isn't in the spread.", "200 °C": {"log10_of_the_rate_per_s": {"ωB97M-V": -16.6, "PBE0-D3(BJ)": -15.6, "r²SCAN-D4": -15.4, "ωB97M(2)": -16.8, "CCSD(T)": -16.3}, "spread_across_methods_in_powers_of_ten": 1.4, "in_ωB97M-V": {"set_by": "the saddle", "ΔH_kJ_per_mol": 272, "log10_of_the_prefactor_of_exp(−ΔH/RT)_per_s": 13.5}}, "300 °C": {"log10_of_the_rate_per_s": {"ωB97M-V": -11.3, "PBE0-D3(BJ)": -10.4, "r²SCAN-D4": -10.3, "ωB97M(2)": -11.5, "CCSD(T)": -11.1}, "spread_across_methods_in_powers_of_ten": 1.2, "in_ωB97M-V": {"set_by": "the saddle", "ΔH_kJ_per_mol": 273, "log10_of_the_prefactor_of_exp(−ΔH/RT)_per_s": 13.6}}, "400 °C": {"log10_of_the_rate_per_s": {"ωB97M-V": -7.5, "PBE0-D3(BJ)": -6.8, "r²SCAN-D4": -6.7, "ωB97M(2)": -7.7, "CCSD(T)": -7.3}, "spread_across_methods_in_powers_of_ten": 1.0, "in_ωB97M-V": {"set_by": "the saddle", "ΔH_kJ_per_mol": 273, "log10_of_the_prefactor_of_exp(−ΔH/RT)_per_s": 13.6}}}, "species": [{"species": "ZnH(NEt2)", "name": "(diethylamido)hydridozinc", "formula": "C4H11NZn", "spin": "singlet", "starts_relaxed": {"by the learned potential": 32, "by DFT, until clearly higher": 1}, "in_PBE0-D3(BJ)": {"bonds_to_the_centre": [{"ligand": "H", "count": 1, "distances_Å": {"Zn–H": 1.505}, "bond_order": 0.63, "relaxed_force_constant_N_per_m": 236, "ligand's_intrinsic_charge_e": -0.47}, {"ligand": "NEt2", "count": 1, "distances_Å": {"Zn–N": 1.813}, "bond_order": 0.45, "relaxed_force_constant_N_per_m": 335, "ligand's_intrinsic_charge_e": -0.7}], "angles_degrees": {"H–Zn–N": [180]}, "centre's_charge_e": {"intrinsic": 1.17, "Bader": 0.87}, "dipole_moment_D": 0.7, "highest_filled_level_eV": -5.7, "orbital_gap_eV": 5.45, "zero_point_energy_kJ_per_mol": 379.2, "entropy_at_298_K_J_per_mol_K": 377, "strongest_harmonic_infrared_bands_[cm⁻¹,km/mol]": [[1227, 90], [1246, 67], [2011, 125], [2947, 323], [3125, 62]], "atoms_Å": "Zn 0.000 0.000 0.000; H -0.130 -0.772 1.285; C 0.984 2.828 -0.243; C 0.633 2.283 -1.611; N 0.157 0.929 -1.549; C -0.188 0.382 -2.832; C -0.687 -1.043 -2.731; H 0.110 2.825 0.415; H 1.773 2.231 0.226; H 1.345 3.855 -0.306; H 1.521 2.349 -2.262; H -0.123 2.937 -2.074; H -0.961 0.999 -3.320; H 0.683 0.409 -3.509; H -0.944 -1.445 -3.712; H -1.584 -1.100 -2.107; H 0.078 -1.697 -2.298"}}, {"species": "ZnH(NHEt)", "name": "(ethylamido)hydridozinc", "formula": "C2H7NZn", "spin": "singlet", "starts_relaxed": {"by the learned potential": 32, "by DFT, until clearly higher": 2}, "in_PBE0-D3(BJ)": {"bonds_to_the_centre": [{"ligand": "H", "count": 1, "distances_Å": {"Zn–H": 1.503}, "bond_order": 0.63, "relaxed_force_constant_N_per_m": 238, "ligand's_intrinsic_charge_e": -0.47}, {"ligand": "NHEt", "count": 1, "distances_Å": {"Zn–N": 1.802}, "bond_order": 0.47, "relaxed_force_constant_N_per_m": 350, "ligand's_intrinsic_charge_e": -0.71}], "angles_degrees": {"H–Zn–N": [179]}, "centre's_charge_e": {"intrinsic": 1.17, "Bader": 0.87}, "dipole_moment_D": 0.76, "highest_filled_level_eV": -6.07, "orbital_gap_eV": 5.72, "zero_point_energy_kJ_per_mol": 231.7, "entropy_at_298_K_J_per_mol_K": 328, "strongest_harmonic_infrared_bands_[cm⁻¹,km/mol]": [[323, 65], [514, 58], [1312, 86], [2018, 112], [2974, 104]], "atoms_Å": "Zn 0.000 0.000 0.000; H 0.205 1.193 -0.892; C -0.810 -0.061 2.958; C -0.617 -1.467 2.431; N -0.237 -1.453 1.038; H 0.116 0.517 2.869; H -1.595 0.458 2.398; H -1.100 -0.063 4.009; H 0.144 -1.968 3.045; H -1.551 -2.027 2.584; H -0.102 -2.377 0.660"}}, {"species": "C2H4", "name": "ethylene", "formula": "C2H4", "smiles": "C=C", "spin": "singlet"}], "run_times": ["search over shapes, conformers and spins, with the learned potential OrbMol-v2, 3 runs (6 to 17 atoms): 14 to 92 s each on 4 vCPUs (AMD EPYC).", "PBE0-D3(BJ) relaxations and vibrations, in the DFT code (17 atoms): 140 s on 8 vCPUs (AMD EPYC).", "single points in four functionals, with PBE0's charges and bond orders, in the DFT code, 2 runs (17 atoms): 86 to 112 s each on 8 vCPUs (AMD EPYC).", "PBE0-D3(BJ) relaxations and vibrations, in the DFT code, 2 runs (6 to 11 atoms): 10 to 106 s each on 4 vCPUs (AMD EPYC).", "single points in four functionals, with PBE0's charges and bond orders, in the DFT code, 2 runs (6 to 11 atoms): 17 to 60 s each on 4 vCPUs (AMD EPYC).", "CCSD(T) in a triple-zeta basis, and MP2 in a quadruple-zeta one, in the DFT code, 3 runs (11 to 17 atoms): 37 to 296 s each on 16 vCPUs (AMD EPYC).", "CCSD(T) in a triple-zeta basis, and MP2 in a quadruple-zeta one, in the DFT code (6 atoms): 5 s on 4 vCPUs (AMD EPYC).", "search for the saddle point, with the learned potential OrbMol-v2 (17 atoms): 399 s on 4 vCPUs (AMD EPYC).", "PBE0-D3(BJ) saddle search and vibrations, in the DFT code (17 atoms): 110 s on 8 vCPUs (AMD EPYC)."]}